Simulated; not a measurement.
{"material": "amorphous SiO₂/largely crystalline HfO₂ with an oxide layer of 50% Mg and 50% Th", "family": "dipole layers between amorphous silica and largely crystalline hafnia", "design": {"dopant": "Th", "codopant": "Mg", "share": 50}, "added_cations_1e14_per_cm2": {"Mg": 3.63, "Th": 3.63}, "method": "Learned potentials made this structure. NEP89 quenched the two films, and PET-MAD relaxed them, and then, with every mass set to 25 u, melted the middle of the stack at 5000 K, held it at 3200 K for 4.5 ps, cooled it to 1400 K in 9 ps and then to 100 K, and relaxed it. r²SCAN at 500 eV (PAW, Γ point, dipole correction) then relaxed it for up to 12 steps, towards 0.12 eV/Å. Atoms tagged 0 stayed where the potentials put them, and those tagged 2 moved as one body. The undoped stacks' and crystalline oxides' values were calculated beforehand in the DFT code, with the same PAW files. A threshold shift is the vacuum step of a blank, which is the same stack with a layer of HfO₂, less this stack's.", "check_against_measurements": "This method missed its check: for six elements, differences between mean shifts were 0.32 V off, where 0.25 was allowed and predicting no change gives 0.44. That supports a large change's direction, and not its size. The other quantities are unchecked. No measured shift was compared for Th.", "limits": "There is no silicon channel, gate metal or fixed charge, and the layer was put at the interface by hand. The potentials have no explicit long-range electrostatics. PET-MAD's energies favour large dipoles more than r²SCAN's do, so it probably exaggerates differences between layers. The slab's free faces can set its gap. The melt's height is fixed by an assumed volume for each oxide, which the added thickness mostly repeats.", "note": "This is one small glass. Its step scatters from glass to glass by 0.6 to 1.2 V, depending on the layer, so only the mean of many is a prediction. A state's shares are as the DFT code divides it among the atoms, and another division would give other shares.", "zero_of_the_shifts": "The blank only adds HfO₂ to HfO₂, which should shift nothing, yet its vacuum step lies 0.26 ± 0.05 V from that of the stack with no layer, for an unknown cause. So the zero of these shifts is unsure by about that much, and those from the blank were mostly more negative than the measured ones.", "threshold_shift_of_all_cells_V": {"mean": -0.279, "standard_error": 0.066, "cells": 128, "mean_from_the_stack_with_no_layer": -0.014}, "r2SCAN": {"vacuum_step_hafnia_less_silica_eV": -1.125, "slab_gap_eV": 4.313, "highest_filled_state_shares": {"Si": 0.0, "O": 0.95, "Hf": 0.05, "Mg": 0.0, "Th": 0.0}, "lowest_empty_state_shares": {"Si": 0.0, "O": 0.34, "Hf": 0.42, "Mg": 0.01, "Th": 0.22}, "threshold_shift_V": -0.792, "largest_force_left_eV_per_angstrom": 0.115, "dopants": {"Mg": {"effective_coordination_number": 4.17, "oxygen_bond_angstrom": 1.988, "share_of_its_oxygens_on_Si": 0.31, "share_of_its_oxygens_on_Hf": 0.69}, "Th": {"effective_coordination_number": 5.16, "oxygen_bond_angstrom": 2.334, "share_of_its_oxygens_on_Si": 0.52, "share_of_its_oxygens_on_Hf": 0.43}}, "Si_O_Si_bridges": 42, "oxygens_on_one_Si": 12, "O_O_bonds": 0}, "structure_from_the_learned_potentials": {"cell_angstrom": [10.5, 10.5, 29.0], "elements": "Si Si O O Si O Si O O O O O Si O O O Si O O O O Si O O Si O O O O O Si O O O O O O Si O O Si O O O Si O O O O O O Si O Si O O O Si O Si Si O Si Si Si Si Si O Si O Si O O O O Hf O Hf O O Hf O O Hf Hf Hf O Hf Hf O Hf O O O O O O O O Hf Hf O O O Hf Hf O Hf O O O O O Hf O O Hf Hf O O O Hf O O O O O Hf O O O Hf Hf O O O O Hf Hf Hf O O O O Mg O O O O Th O O O O O Th O Mg Mg O Mg Th Th O", "tags": "11101100101010010100111100111001100011101110011100100000011110100000011022212222111112112111122221212221221222112112221111211121112221221121212111111111111111111111", "positions_angstrom": [[8.646, 8.179, 11.364], [10.361, 4.508, 14.452], [9.644, 7.727, 10.076], [8.092, 8.083, 7.852], [0.315, 3.179, 9.09], [1.45, 5.088, 18.465], [3.524, 4.917, 7.877], [3.116, 3.634, 6.933], [2.029, 8.534, 9.781], [4.098, 6.416, 5.385], [4.151, 4.994, 12.993], [0.769, 2.7, 5.956], [1.567, 2.175, 14.688], [2.774, 8.664, 6.355], [2.64, 6.227, 7.518], [7.75, 1.461, 9.709], [5.498, 5.743, 6.017], [0.558, 4.758, 9.276], [1.29, 6.825, 5.429], [4.812, 10.078, 5.949], [4.143, 8.632, 11.099], [5.639, 5.585, 12.554], [9.222, 8.085, 12.844], [3.413, 0.481, 10.714], [6.309, 0.128, 6.143], [5.06, 5.32, 7.524], [1.969, 4.638, 11.68], [6.67, 4.97, 13.608], [3.369, 4.891, 9.456], [6.863, 2.955, 7.587], [2.055, 2.389, 6.912], [5.204, 2.022, 9.412], [0.978, 5.633, 14.24], [10.346, 6.828, 7.77], [1.585, 2.335, 8.47], [8.13, 5.674, 8.865], [0.59, 1.268, 13.862], [7.552, 0.749, 11.146], [8.048, 9.705, 11.168], [6.619, 6.899, 5.961], [9.36, 3.133, 11.683], [10.374, 2.593, 10.548], [7.589, 6.973, 11.107], [3.594, 10.123, 8.384], [2.75, 7.057, 6.124], [8.44, 4.296, 11.056], [6.017, 5.123, 10.998], [8.507, 1.719, 12.117], [6.418, 1.572, 5.384], [9.166, 7.465, 5.53], [9.963, 3.666, 13.077], [3.431, 10.082, 6.778], [10.021, 4.987, 6.019], [7.791, 7.989, 6.244], [2.642, 0.963, 6.414], [6.151, 4.342, 5.41], [6.517, 0.387, 7.728], [3.11, 3.834, 12.43], [4.276, 7.371, 15.743], [3.271, 9.534, 9.947], [4.632, 1.525, 10.854], [9.66, 3.036, 7.939], [7.519, 5.479, 10.442], [9.029, 7.041, 8.691], [10.364, 6.546, 6.16], [6.956, 3.012, 5.953], [6.589, 1.735, 8.614], [8.534, 3.008, 5.557], [9.867, 3.431, 6.364], [9.495, 5.585, 17.818], [4.261, 8.304, 12.741], [7.341, 9.453, 5.691], [6.017, 7.347, 23.61], [8.409, 9.096, 21.602], [3.209, 0.346, 23.557], [7.135, 4.223, 15.399], [5.688, 2.097, 21.799], [9.826, 0.343, 22.088], [6.016, 0.347, 23.61], [3.159, 9.098, 21.6], [0.435, 7.053, 18.142], [1.938, 0.264, 19.849], [3.972, 3.881, 19.825], [5.441, 4.01, 18.025], [8.204, 5.642, 19.476], [7.16, 9.096, 23.187], [4.224, 5.715, 17.823], [10.461, 3.683, 18.127], [4.575, 7.347, 22.083], [8.28, 10.274, 15.002], [3.151, 1.935, 19.537], [0.64, 3.39, 15.502], [9.03, 5.149, 15.12], [5.688, 5.596, 21.798], [3.159, 2.098, 21.601], [0.767, 0.343, 23.613], [3.159, 5.6, 21.601], [1.437, 2.316, 18.507], [8.457, 3.848, 23.562], [5.75, 7.327, 17.272], [1.912, 5.594, 23.188], [6.016, 3.848, 23.612], [0.437, 9.095, 21.8], [7.039, 2.95, 17.232], [7.162, 5.596, 23.188], [1.912, 2.094, 23.188], [6.997, 8.094, 15.887], [7.161, 2.096, 23.188], [0.767, 3.845, 23.616], [3.207, 3.846, 23.556], [9.74, 0.057, 19.901], [4.315, 7.365, 19.996], [8.408, 2.098, 21.604], [3.198, 9.104, 19.414], [2.906, 7.678, 13.442], [3.208, 7.347, 23.559], [9.824, 7.344, 22.088], [4.576, 3.848, 22.084], [4.457, 0.314, 19.906], [9.602, 3.967, 19.839], [4.448, 2.109, 17.97], [3.097, 5.788, 19.517], [0.436, 5.594, 21.801], [8.064, 2.461, 14.975], [1.979, 9.645, 17.648], [6.66, 5.503, 16.928], [0.436, 2.095, 21.803], [7.819, 1.22, 16.631], [6.638, 4.509, 19.487], [4.596, 8.991, 17.878], [0.768, 7.344, 23.613], [1.913, 9.093, 23.187], [9.824, 3.844, 22.089], [1.859, 7.495, 19.452], [8.458, 7.347, 23.563], [8.458, 0.345, 23.561], [9.594, 7.296, 19.929], [8.427, 9.055, 19.367], [4.576, 0.348, 22.085], [0.501, 0.36, 18.415], [5.687, 9.097, 21.797], [7.399, 10.425, 18.277], [8.408, 5.599, 21.603], [7.172, 7.44, 18.878], [4.409, 1.992, 15.967], [5.823, 0.631, 16.132], [5.989, 0.884, 11.586], [0.527, 9.174, 15.024], [2.606, 1.292, 15.584], [2.627, 9.196, 15.493], [5.457, 7.176, 12.77], [4.039, 2.749, 11.696], [9.687, 1.724, 17.466], [4.667, 9.522, 13.752], [4.922, 3.881, 15.786], [3.032, 5.692, 15.245], [9.808, 8.837, 17.78], [9.203, 1.214, 13.964], [6.251, 9.666, 14.914], [2.574, 3.207, 13.847], [5.464, 0.254, 18.142], [1.799, 6.277, 10.176], [9.228, 8.101, 15.099], [1.571, 7.097, 16.468]]}, "structure_after_r2SCAN": {"cell_angstrom": [10.5, 10.5, 29.0], "elements": "Si Si O O Si O Si O O O O O Si O O O Si O O O O Si O O Si O O O O O Si O O O O O O Si O O Si O O O Si O O O O O O Si O Si O O O Si O Si Si O Si Si Si Si Si O Si O Si O O O O Hf O Hf O O Hf O O Hf Hf Hf O Hf Hf O Hf O O O O O O O O Hf Hf O O O Hf Hf O Hf O O O O O Hf O O Hf Hf O O O Hf O O O O O Hf O O O Hf Hf O O O O Hf Hf Hf O O O O Mg O O O O Th O O O O O Th O Mg Mg O Mg Th Th O", "tags": "11101100101010010100111100111001100011101110011100100000011110100000011022212222111112112111122221212221221222112112221111211121112221221121212111111111111111111111", "positions_angstrom": [[8.706, 8.05, 11.338], [10.429, 4.357, 14.193], [9.666, 7.72, 10.037], [8.092, 8.083, 7.852], [0.324, 3.184, 9.081], [1.696, 4.851, 17.774], [3.524, 4.917, 7.877], [3.116, 3.634, 6.933], [2.121, 8.433, 9.846], [4.098, 6.416, 5.385], [4.133, 4.951, 12.878], [0.769, 2.7, 5.956], [1.654, 1.99, 14.497], [2.774, 8.664, 6.355], [2.64, 6.227, 7.518], [7.758, 1.359, 9.667], [5.498, 5.743, 6.017], [0.535, 4.755, 9.366], [1.29, 6.825, 5.429], [4.812, 10.078, 5.949], [4.478, 8.645, 10.783], [5.627, 5.495, 12.411], [9.433, 7.997, 12.737], [3.404, 0.4, 10.737], [6.309, 0.128, 6.143], [5.06, 5.32, 7.524], [1.989, 4.278, 11.596], [6.688, 4.832, 13.402], [3.374, 4.9, 9.46], [6.863, 2.955, 7.587], [2.055, 2.389, 6.912], [5.206, 1.973, 9.419], [1.112, 5.399, 13.982], [10.346, 6.828, 7.77], [1.585, 2.335, 8.47], [8.13, 5.674, 8.865], [0.736, 1.217, 13.508], [7.563, 0.584, 11.066], [8.004, 9.526, 11.15], [6.619, 6.899, 5.961], [9.324, 2.944, 11.536], [10.372, 2.433, 10.443], [7.762, 6.738, 11.225], [3.594, 10.123, 8.384], [2.75, 7.057, 6.124], [8.328, 4.036, 10.902], [5.988, 5.081, 10.845], [8.555, 1.514, 12.017], [6.418, 1.572, 5.384], [9.166, 7.465, 5.53], [9.98, 3.563, 12.854], [3.431, 10.082, 6.778], [10.021, 4.987, 6.019], [7.791, 7.989, 6.244], [2.642, 0.963, 6.414], [6.151, 4.342, 5.41], [6.517, 0.387, 7.728], [3.205, 3.681, 12.38], [4.223, 7.01, 15.382], [3.334, 9.477, 9.889], [4.672, 1.392, 10.843], [9.66, 3.036, 7.939], [7.535, 5.35, 10.394], [9.029, 7.041, 8.691], [10.364, 6.546, 6.16], [6.956, 3.012, 5.953], [6.589, 1.735, 8.614], [8.534, 3.008, 5.557], [9.867, 3.431, 6.364], [9.644, 5.322, 17.422], [4.342, 8.24, 12.389], [7.341, 9.453, 5.691], [6.155, 7.076, 23.168], [8.547, 8.825, 21.161], [3.347, 0.076, 23.115], [7.258, 3.995, 15.108], [5.826, 1.826, 21.357], [9.964, 0.072, 21.646], [6.154, 0.077, 23.168], [3.298, 8.827, 21.158], [0.532, 6.798, 17.79], [2.076, 0.015, 19.439], [4.101, 3.613, 19.418], [5.607, 3.712, 17.711], [8.301, 5.375, 19.027], [7.299, 8.825, 22.745], [4.368, 5.429, 17.447], [10.597, 3.402, 17.667], [4.713, 7.076, 21.641], [8.364, 10.046, 14.744], [3.29, 1.667, 19.125], [0.695, 3.223, 15.294], [9.109, 5.017, 14.845], [5.826, 5.325, 21.356], [3.297, 1.827, 21.159], [0.905, 0.073, 23.171], [3.297, 5.329, 21.159], [1.571, 2.095, 18.135], [8.595, 3.577, 23.12], [5.82, 7.068, 16.888], [2.051, 5.323, 22.746], [6.154, 3.577, 23.17], [0.576, 8.825, 21.358], [7.221, 2.725, 16.938], [7.3, 5.325, 22.746], [2.05, 1.824, 22.746], [7.026, 7.852, 15.524], [7.3, 1.825, 22.746], [0.905, 3.574, 23.174], [3.346, 3.576, 23.114], [9.89, -0.239, 19.451], [4.447, 7.08, 19.533], [8.547, 1.827, 21.162], [3.303, 8.834, 18.982], [2.849, 7.725, 12.781], [3.347, 7.076, 23.117], [9.963, 7.074, 21.646], [4.714, 3.577, 21.642], [4.579, 0.024, 19.479], [9.789, 3.73, 19.406], [4.589, 1.838, 17.588], [3.22, 5.517, 19.114], [0.575, 5.324, 21.359], [8.232, 2.26, 14.678], [2.041, 9.276, 17.306], [6.834, 5.254, 16.682], [0.574, 1.824, 21.361], [7.934, 0.992, 16.292], [6.79, 4.184, 19.191], [4.696, 8.745, 17.439], [0.907, 7.074, 23.171], [2.052, 8.823, 22.745], [9.963, 3.574, 21.647], [1.978, 7.173, 19.087], [8.596, 7.076, 23.121], [8.596, 0.074, 23.119], [9.712, 7.032, 19.501], [8.517, 8.793, 18.961], [4.714, 0.077, 21.643], [0.663, 0.123, 18.006], [5.825, 8.827, 21.355], [7.503, 10.177, 17.917], [8.547, 5.328, 21.161], [7.262, 7.19, 18.501], [4.5, 1.741, 15.574], [5.953, 0.441, 15.768], [6.016, 0.708, 11.53], [0.567, 9.195, 14.743], [2.62, 1.05, 15.406], [2.65, 8.897, 15.035], [5.491, 7.091, 12.578], [4.232, 2.614, 11.772], [9.842, 1.465, 17.064], [4.685, 9.367, 13.531], [5.084, 3.619, 15.522], [2.993, 5.249, 15.356], [9.832, 8.511, 17.335], [9.394, 0.893, 13.728], [6.355, 9.464, 14.571], [2.768, 3.052, 13.848], [5.577, -0.011, 17.73], [1.856, 6.196, 10.391], [9.361, 7.909, 14.958], [1.474, 6.964, 16.019]]}, "run_times": ["melt and quench of 2 cells with the learned potential PET-MAD, 64 runs (164 atoms): 2,047 to 6,307 s each on 4 vCPUs (AMD EPYC, Intel Xeon).", "r²SCAN relaxation, 128 runs (164 atoms): 174 to 1,179 s each on 16 vCPUs (AMD EPYC, Intel Xeon).", "HSE06 single point, 4 runs (164 atoms): 700 to 747 s each on 16 vCPUs (AMD EPYC)."]}